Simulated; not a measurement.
{"formula": "SrCO3", "space_group": "Pnma", "property": "the elastic constants, and the bulk, shear and Young's moduli", "method": {"name": "small strains, starting from the crystal as relaxed in rev-vdW-DF2", "program": "VASP 6.6.1", "run_in": "rev-vdW-DF2", "as_run": ["VASP strained the relaxed crystal, in rev-vdW-DF2."], "by_quantity": ["bulk modulus: rev-vdW-DF2, Hill's mean"], "in_general": "The cell is strained slightly along each independent direction, its atoms are relaxed, and the elastic constants are read from the stresses, in the ground state's own method and magnetic order. The moduli are Hill's means for a dense polycrystal at 0 K. They say how a perfect crystal gives at first, and nothing of when it yields or breaks. Our DFT code, VASP or ABINIT gives the forces and stresses, and our own scripts fit the constants to them. Outside our DFT code they also relax the atoms, and they correct VASP's stress for its cutoff."}, "notes": ["VASP strained the relaxed crystal, in rev-vdW-DF2."], "values": {"bulk_modulus_in_GPa": 63, "shear_modulus_in_GPa": 32, "Young's_modulus_in_GPa": 82}, "structure": {"cell": {"a": 5.979, "b": 5.127, "c": 8.423}, "sites": [["Sr", "4c", 0.2428, 0.25, 0.0835], ["C", "4c", 0.0879, 0.25, 0.7406], ["O", "4c", 0.0985, 0.25, 0.5872], ["O", "8d", 0.0884, 0.0312, 0.8181]], "relaxed_in": "rev-vdW-DF2", "starting_structure": "a measured one from the Crystallography Open Database"}, "notes_on_the_results": {"notes": ["Elastic constants in GPa (atoms relaxed under strains of about 1%, x along a and y in the plane of a and b): C₁₁ = 74.2, C₁₂ = 33.2, C₁₃ = 43.6, C₂₂ = 153, C₂₃ = 56.2, C₃₃ = 104, C₄₄ = 37.2, C₅₅ = 35.0, C₆₆ = 26.7.", "A polycrystal, by Hill's mean: bulk modulus 63.1 GPa, shear modulus 31.8 GPa, Young's modulus 81.6 GPa, Poisson's ratio 0.28."]}, "run_times": {"this_calculation": ["The learned potential PET-OMat, finite-difference Hessian to precondition DFT's relaxation, 7 runs (20 atoms): 8 to 16 s each on 4 vCPUs (Intel Xeon), summing to 86 s.", "VASP, rev-vdW-DF2 relaxation in a fixed cell for the elastic constants, 7 runs (20 atoms, 72 k-points): from 1.9 min (2 steps) to 6.5 min (4 steps) on 32 vCPUs, summing to 29 min.", "Together these used 15 vCPU-hours."]}}